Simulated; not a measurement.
{"formula": "NdB6", "space_group": "Pm-3m", "property": "the elastic constants, and the bulk, shear and Young's moduli", "method": {"name": "small strains, starting from the crystal as relaxed in vdW-DF3-opt2", "program": "VASP 6.6.1", "run_in": "vdW-DF3-opt2", "as_run": ["VASP strained the relaxed crystal, in vdW-DF3-opt2."], "in_general": "The cell is strained slightly along each independent direction, its atoms are relaxed, and the elastic constants are read from the stresses, in the ground state's own method and magnetic order. The moduli are Hill's means for a dense polycrystal at 0 K. They say how a perfect crystal gives at first, and nothing of when it yields or breaks. Our DFT code, VASP or ABINIT gives the forces and stresses, and our own scripts fit the constants to them. Outside our DFT code they also relax the atoms, and they correct VASP's stress for its cutoff.", "caveats": ["Our PAW files hold the 4f electrons of Nd in the core, as those of a trivalent ion, so its 4f moments and levels are left out unless a method treats that shell by name."]}, "notes": ["VASP strained the relaxed crystal, in vdW-DF3-opt2."], "caution": "Some of these results are doubtful; see the notes after them.", "values": {"bulk_modulus_in_GPa": 179, "shear_modulus_in_GPa": 111, "Young's_modulus_in_GPa": 276}, "structure": {"cell": {"a": 4.118}, "sites": [["Nd", "1a", 0, 0, 0], ["B", "6f", 0.1993, 0.5, 0.5]], "relaxed_in": "vdW-DF3-opt2", "starting_structure": "a measured one from the Crystallography Open Database"}, "notes_on_the_results": {"notes": ["Elastic constants in GPa (atoms relaxed under strains of about 2%): C₁₁ = 473, C₁₂ = 32.8, C₄₄ = 67.8.", "A polycrystal, by Hill's mean: bulk modulus 179 GPa, shear modulus 111 GPa, Young's modulus 276 GPa, Poisson's ratio 0.24. The crystal is so anisotropic that the mean is only a rough guide, since Reuss's and Voigt's bounds put the shear modulus between 93.7 and 129 GPa."]}, "run_times": {"this_calculation": ["The learned potential PET-OMat, finite-difference Hessian to precondition DFT's relaxation, 2 runs (7 atoms): 16 s each on 4 vCPUs (AMD EPYC).", "VASP, vdW-DF3-opt2 relaxation in a fixed cell for the elastic constants, 2 runs (7 atoms, 17×17×17 k-mesh, 3 steps): 4.0 to 4.7 min each on 16 vCPUs (AMD EPYC).", "Together these used 2.3 vCPU-hours."]}}